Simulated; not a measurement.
{"formula": "Tb3Si2S8I", "space_group": "C2/c", "property": "band gap", "method": {"name": "HSE06, without phonons or spin–orbit coupling, but for the values that name the coupling", "program": "our DFT code", "known_error": "In our tests on six semiconductors with 4f electrons in the core, HSE06's gap was narrower than the measured one, mostly an edge of absorption, by 0.35 eV on average and by up to 0.6."}, "notes": ["Real 4f levels can lie within the gap, and absorb light below it.", "The remaining notes are on the crystal's structure and ground state.", "Tb is calculated as trivalent, with its 4f electrons held in the core, so their moment and levels are left out. Its PAW file is pslibrary's, regenerated with an added f projector that was set by agreement with VASP.", "The ground state's values with spin–orbit coupling are our DFT code's without it, plus the changes that VASP finds in r²SCAN, since our DFT code can't add it with our PAW files that hold 4f electrons in the core."], "caution": "The crystal's structure or ground state is in some doubt; see the notes after the results.", "structure": {"cell": {"a": 15.743, "b": 7.649, "c": 10.665, "beta": 99.41}, "sites": [["Tb", "4e", 0, 0.1143, 0.25], ["Tb", "8f", 0.2014, 0.3745, 0.6802], ["Si", "8f", 0.158, 0.0383, 0.0241], ["S", "8f", 0.0682, 0.1641, 0.5319], ["S", "8f", 0.1432, 0.2514, 0.1442], ["S", "8f", 0.147, 0.0982, 0.829], ["S", "8f", 0.2178, 0.4332, 0.4131], ["I", "4e", 0, 0.5199, 0.25]], "relaxed_in": "r²SCAN", "starting_structure": "a measured one from the Crystallography Open Database"}, "values": {"band_gap_eV": 3.39, "gap_type": "direct", "valence_top_at": "Γ", "conduction_bottom_at": "Γ", "least_direct_gap_eV": 3.39, "band_gap_with_spin_orbit_eV": 3.29, "least_direct_gap_with_spin_orbit_eV": 3.29}, "ground_state": {"method": "r²SCAN", "program": "our DFT code", "energy_above_hull_meV_per_atom": 13, "band_gap_eV": 2.85, "band_gap_with_spin_orbit_eV": 2.75, "magnetic_order_without_4f_moments": "none"}, "notes_on_the_results": {"notes": ["The gap with spin–orbit coupling is HSE06's, less the 0.10 eV that the coupling takes from the gap in VASP's r²SCAN on this structure. That is only an estimate, and may be too wide, since VASP's band edges weren't searched for. The least direct gap with it is estimated in the same way. The coupling can't be added in our DFT code, since our PAW files with 4f electrons in the core are only scalar-relativistic.", "The remaining notes are on the crystal's structure and ground state.", "The ground state's band edges weren't searched for again with spin–orbit coupling, so its gap with that may be too wide."]}, "run_times": {"this_property": ["Our DFT code, HSE06 single point with band energies (28 atoms, 18 k-points, bands at 5 k-points): 5.2 min on 32 vCPUs (AMD EPYC)."]}}